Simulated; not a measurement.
{"formula": "Ca3MoO6", "space_group": "C2/m", "property": "lattice thermal conductivity", "of": {"temperature_K": 300}, "method": {"name": "harmonic phonons by finite displacements in r²SCAN", "program": "Our DFT code for the forces and phonopy 4.13 for the interpolation, with our own scripts for the force constants and sums", "known_error": "In our tests of r²SCAN, 11 of 136 crystals with a measured structure had an imaginary mode, and in 7 crystals whose lowest mode was at 20i to 73i cm⁻¹, VASP's lay within 9 cm⁻¹ of it."}, "notes": ["Wavevectors q are in the reciprocal axes of the conventional cell.", "The remaining notes are on the crystal's structure and ground state.", "The gap in r²SCAN is typically 20 to 30% too narrow, by our tests."], "caution": "The crystal's structure or ground state is in some doubt; see the notes after the results.", "values": {"conductivity_W_per_m_K": null}, "structure": {"cell": {"a": 9.689, "b": 5.7, "c": 5.658, "beta": 123.59}, "sites": [["Ca", "2a", 0, 0, 0], ["Ca", "4i", 0.2466, 0, 0.7164], ["Mo", "2d", 0, 0.5, 0.5], ["O", "4i", 0.2816, 0, 0.1576], ["O", "8j", 0.0704, 0.2651, 0.3455]], "relaxed_in": "r²SCAN", "starting_structure": "a calculated one from the Alexandria database"}, "ground_state": {"method": "r²SCAN", "program": "our DFT code", "energy_above_hull_meV_per_atom": 44, "magnetic_order": "none"}, "notes_on_the_results": {"notes": ["No conductivity was calculated, since the Boltzmann equation needs every phonon to be real.", "There are imaginary modes at 4 of the 6 wavevectors that were calculated. The lowest calculated mode is 125i cm⁻¹ at the zone-boundary point q = (1, 0, 0). It has 59% of its kinetic energy on O and 41% on Ca. So the crystal would distort at 0 K, unless zero-point motion prevents it. Heat can make such a structure stable, which harmonic phonons can't show.", "The remaining notes are on the crystal's structure and ground state.", "The crystal lies 44 meV per atom above another structure of this formula, one from Alexandria in space group R-3."]}, "run_times": {"this_property": ["Our DFT code, r²SCAN single point, 23 runs (10 atoms, 128 k-points): 14 to 19 s each on 4 vCPUs (AMD EPYC), summing to 6.7 min.", "Our DFT code, r²SCAN single point, 64 runs (20 atoms, 64 k-points): 7 to 12 s each on 16 vCPUs (AMD EPYC), summing to 10 min.", "Our DFT code, r²SCAN DFPT permittivity and Born charges with their ground state (10 atoms, 5×5×5 k-mesh, further k-points of its own for the field's response): 18 s on 16 vCPUs (AMD EPYC).", "phonopy, phonon spectrum and thermal properties from given force constants (10 atoms): 4 s on 4 vCPUs (AMD EPYC).", "phonopy, phonon density of states from given force constants (10 atoms): 3 s on 4 vCPUs (AMD EPYC).", "Together these used 3.3 vCPU-hours."]}}